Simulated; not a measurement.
{"formula": "CsHgAl2Cl8", "space_group": "R-3", "property": "effective masses", "method": {"name": "r²SCAN+rVV10 without spin–orbit coupling or phonons, as the bare bands' conductivity masses, averaged over each edge's carriers at 300 K", "program": "The DFT code and BoltzTraP2 26.3.1"}, "notes": ["A carrier's mass is the harmonic mean over directions.", "The distance to the next band is the least at one k-point, among the states within 0.1 eV of the edge.", "A density-of-states mass is that of one band with both spins which would hold as many carriers.", "The moments are held in their order, which a real crystal may have lost at 300 K. Another order, even of nearly the same energy, can halve or double a heavy mass.", "Coordinates of k are in the reciprocal axes of the conventional cell.", "The remaining notes are on the crystal's structure and ground state.", "r²SCAN+rVV10 can choose the wrong magnetic order, or give one to a crystal that really has none."], "caution": "Some of these results are doubtful; see the notes after them.", "values": {"electron_mass_mₑ": 3.5, "electron_masses_by_direction_mₑ": {"in the ab plane": 3.2, "along c": 4.5}, "electron_density_of_states_mass_mₑ": 1.4, "effective_density_of_conduction_states_at_300_K_per_cm3": 4.4e+19, "conduction_bottom_at": "Γ", "distance_to_the_next_conduction_band_of_its_spin_eV": 3.87, "distance_to_the_conduction_bottom_of_the_other_spin_eV": 3.79, "hole_mass_mₑ": 15, "hole_masses_by_direction_mₑ": {"in the ab plane": 12, "along c": 31}, "hole_density_of_states_mass_mₑ": 13, "effective_density_of_valence_states_at_300_K_per_cm3": 1.1e+21, "valence_top_at": "near k = (0.17, 0.08, 1.33)", "distance_to_the_next_valence_band_of_its_spin_eV": 2.05, "distance_to_the_valence_top_of_the_other_spin_eV": 2.04}, "structure": {"cell": {"a": 6.552, "c": 27.726}, "sites": [["Cs", "3a", 0, 0, 0], ["Hg", "3b", 0, 0, 0.5], ["Al", "6c", 0, 0, 0.253], ["Cl", "6c", 0, 0, 0.3303], ["Cl", "18f", 0.004, 0.3798, 0.4388]], "relaxed_in": "r²SCAN+rVV10", "starting_structure": "a calculated one from the Alexandria database"}, "ground_state": {"method": "r²SCAN+rVV10", "program": "dft", "energy_above_hull_meV_per_atom": 81, "magnetic_order": "ferromagnetic", "kind_of_order_is_decided_in_this_method": false}, "notes_on_the_results": {"notes": ["The gap of these bands, 0.57 eV, is well under HSE06's, 1.17, so their edges may be other states than the real ones, or have other shapes.", "The remaining notes are on the crystal's structure and ground state.", "The magnetic order is undecided, since the lowest states are too close to rank with confidence.", "The gap depends on the order: in r²SCAN+rVV10 and on the same k-points, another state, with opposed spins and no net moment, has a gap that is 0.06 eV wider.", "At its size, the gap in r²SCAN+rVV10 is typically 20 to 40% too narrow, by our tests, and can be under half the real one."], "on_the_method": {"known_error": "We have no test on magnets or on bands as narrow as its electrons' and holes', whose masses depend strongly on the functional, and whose real carriers often hop as small polarons."}}, "run_times": {"this_property": ["r²SCAN+rVV10 single point with band energies, 6 runs (12 atoms, 196 k-points, spin-polarised): from 12 s (bands at 1 k-point) to 38 s (bands at 320 k-points) on 16 vCPUs, summing to 2.4 min.", "BoltzTraP2, band interpolation and Boltzmann transport (12 atoms, 2 bands, 205 irreducible k-points): 3 s on 4 vCPUs (AMD EPYC).", "Together these used 38 vCPU-minutes."]}}